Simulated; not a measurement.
{"formula": "In2AsP", "space_group": "R3m", "property": "band gap under pressure", "method": {"name": "r²SCAN+rVV10, from cells of slightly less and more volume with the shape and atoms relaxed, at 0 K", "program": "dft", "known_error": "In our tests of r²SCAN on nine mostly stiff crystals without moments, the gap's dE/d ln V was on average 1.0 eV from the measured one and its dE/dP 7 meV per GPa, though a soft crystal's error per GPa can be many times that."}, "caution": "The crystal's structure or ground state is in some doubt; see the notes after the results.", "values": {"gap_slope_with_pressure_meV_per_GPa": 84.1, "gap_slope_with_log_volume_eV": -5.49, "least_direct_gap_slope_with_log_volume_eV": -5.49, "hydrostatic_bulk_modulus_GPa": 65.2}, "structure": {"cell": {"a": 4.23, "c": 20.728}, "sites": [["In", "3a", 0, 0, 0], ["In", "3a", 0, 0, 0.4955], ["As", "3a", 0, 0, 0.6224], ["P", "3a", 0, 0, 0.1231]], "relaxed_in": "r²SCAN+rVV10", "starting_structure": "a calculated one from the Alexandria database"}, "ground_state": {"method": "r²SCAN+rVV10", "program": "dft", "energy_above_hull_meV_per_atom": 6, "band_gap_eV": 0.52, "magnetic_order": "none"}, "notes_on_the_results": {"notes": ["With 2% less and more volume (steps of 0.02 in ln V), and the shape and atoms relaxed, the pressure changes by +1.36 and −1.24 GPa, which is a bulk modulus of 65.2 GPa. Each 1% of volume changes a by 0.33% and c by 0.33%.", "The r²SCAN+rVV10 gap changes by +109 meV when squeezed and by −110 meV when stretched, so dE/d ln V is −5.49 eV and dE/dP is 84.1 meV per GPa.", "The gap stays direct, so the least direct gap has nearly the same slope.", "The remaining notes are on the crystal's structure and ground state.", "At its size, the gap in r²SCAN+rVV10 is typically 20 to 40% too narrow, by our tests, and can be under half the real one."]}, "run_times": {"this_property": ["r²SCAN+rVV10 relaxation in a fixed cell, 5 runs (4 atoms, 392 k-points): from 11 s (1 step) to 18 s (4 steps) on 4 vCPUs (AMD EPYC), summing to 71 s.", "r²SCAN+rVV10 single point with band energies, 3 runs (4 atoms, 242 k-points, bands at 39 k-points): 8 s each on 4 vCPUs (AMD EPYC), summing to 24 s.", "Together these used 6.3 vCPU-minutes."]}}